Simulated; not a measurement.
{"step": "Mo(N(CH3)2)3(NH)* → Mo(HN(CH3)2)(N(CH3)2)2N*", "face": "β-Mo₂N(001)", "about": "Part of a network of reactions for the thermal atomic layer deposition of Mo2N on itself. The slab was cut from the crystal at rev-vdW-DF2's lattice (a = 4.244, c = 7.987 Å), and is 10.3 Å thick, with its lowest 67% of atoms held and Mo and N outermost. In rev-vdW-DF2 it had the lowest surface energy of 12 endings with the film's own formula, of 8 low-index faces that aren't polar, each in its smallest cell. In rev-vdW-DF2's tests of this slab with Cl, CO and an adatom, a finer k-mesh than the energies' moved an energy of adsorption by up to 0.03 eV (1.3%), a wider cell (where the site was the same) by 0.01 eV (0.4%), and more held layers by 0.01 eV (0.6%), where the percentages are of those energies' mean size. In rev-vdW-DF2 3.5% of the bulk crystal's phonon modes are imaginary, down to 125i cm⁻¹, so it may distort, though this slab didn't. By that functional's static energies this ending would take up more N wherever the film is stable, so a lone fragment here binds to a face that would probably be partly covered. Vibrations are taken on a rigid slab, so by the reduced mass the stretch of a bond to one of its N, other than H's, can be a quarter or more too low. The film is taken to be this form of the crystal, though it may grow in another, or be amorphous.", "method": "Plane-wave PAW DFT in our DFT code. rev-vdW-DF2 made the structures and vibrations, from starts that learned potentials proposed, and r²SCAN+rVV10, optB88-vdW and RPBE are single points on those structures. optB88-vdW is close kin to rev-vdW-DF2, so their agreement shows little, and RPBE has no dispersion, so it binds large fragments too weakly. A star marks what is adsorbed. Each fragment is alone in its cell on a clean face, where a film that grows is crowded and rough. Energies are electronic, with no zero-point energy unless they say so. The slab is Mo108N54, with its lowest 108 atoms held, in a cell of 1.62 nm² by 30 Å, with a dipole correction. Its k-mesh is 2×2 shifted for structures and 2×2 shifted for energies, which are extrapolated from a Gaussian smearing of 0.2 eV. Each energy had a search for lower electronic states. rev-vdW-DF2's also tested for a magnet, and the other methods have spin only where it found one. Wavenumbers are with the slab held still, so by the reduced mass the stretch of a bond to one of its atoms is too low, by up to about half where that atom is much the lighter. Reactants and products are each at their lowest found, and apart, from runs that aren't among those timed here. Atoms count as bonded within 1.22 times the sum of their covalent radii plus 0.1 Å, and hollows of different stacking aren't told apart.", "search": "The learned potential PET-MAD began 18 scans and 40 guesses with the bonds half made, and refined the lowest, which it also tried at 24 other places. Another learned potential climbed from 32 copies of the lowest tops. DFT tried 2 of the lowest paths, and a lower one may exist. Moves between sites and conformers are taken to be faster than the step. One calculator jumped between all these structures, which is the likely cause of any warning on its trajectory's energy.", "known_errors": ["Against 15 barriers of small molecules on Ru, Rh, Ir and NiAl, derived from measurements (three are those of functionals that match molecular beams, one of them RPBE), the mean absolute error was 0.41 eV (46% of the mean size) in rev-vdW-DF2, 0.50 (55%) in r²SCAN+rVV10, 0.35 (39%) in optB88-vdW and 0.16 (18%) in RPBE. On average rev-vdW-DF2 put the 7 from the gas 0.56 eV (77%) too low, the 5 splittings on the surface 0.29 eV (31%) too low and the 3 recombinations 0.28 eV (22%) too high. In rev-vdW-DF2, 29 differences between them of over 0.2 eV (0.87 on average) were 58% off, and 86% had the right sign. So rev-vdW-DF2 missed our pass mark (0.2 eV and 25%, with differences under 50% off and 85% right in sign). RPBE met it. Trends between faces are barely tested. No measured case had a halogen, a precursor or a large ligand, or was on Mo or a silicide.", "In all 26 whole reactions that were checked against tabulated enthalpies (of metal halides, carbonyls and RuO₄), all four methods put the way from the gaseous precursor to the film too far uphill, by a mean 1.6 to 1.9 eV a molecule (47% to 57% of the mean size). Their spread doesn't show this error, and how it's shared among the steps is unknown.", "A random 162 steps were searched again on PET-MAD alone, about three times as hard and from another seed. In rev-vdW-DF2 its top was over 0.1 eV lower (about 14% of a typical barrier) in 24, and that much higher in 11. Only 10 of the lower ones were converged saddles that lead to the products, and those were at most 0.5 eV lower.", "As a test of the program alone, VASP made r²SCAN+rVV10 single points on the same structures for 1099 steps of smaller fragments without spin. Its barriers differed from our DFT code's by a mean 0.004 eV (0.6% of their mean size), and by at most 0.03."], "outcome": "The top is a saddle that was converged on DFT's forces, with a negative curvature along its mode. DFT relaxations from its two sides gave the structures before and after it. Those could stop at 0.05 eV/Å, so either may be a shelf and no true minimum.", "top_above_the_reactants_eV": {"rev-vdW-DF2": 1.42, "r²SCAN+rVV10": 1.39, "optB88-vdW": 1.47, "RPBE": 1.33, "range": "0.14 eV, 10% of their mean size (0.08 eV without RPBE)"}, "reaction_energy_eV": {"rev-vdW-DF2": 0.05, "r²SCAN+rVV10": 0.02, "optB88-vdW": 0.05, "RPBE": -0.16, "range": "0.21 eV, of values near zero (0.03 eV without RPBE)", "signs": "differ, but only by RPBE's"}, "rates": {"about": "By transition-state theory, at kT/h over the highest in free energy of the top and the two sides, with no tunnelling, diffusion or count of equivalent paths. Where two fragments meet, a constant is per site, and is to be multiplied by both coverages. The adsorbate's atoms vibrate harmonically on a rigid slab, with imaginary modes and those under 50 cm⁻¹ raised to that, which understates the entropy of what is loosely bound.", "°C": [200, 300, 400], "forward": {"rev-vdW-DF2_zero_point_change_to_the_top_eV": -0.1, "rev-vdW-DF2_prefactor_over_the_top_at_300_°C_per_s": "6.2e+12", "log10_rate_constant_per_s": {"rev-vdW-DF2": [-1.3, 1.2, 2.9], "r²SCAN+rVV10": [-0.9, 1.5, 3.2], "optB88-vdW": [-1.8, 0.7, 2.5], "RPBE": [-0.3, 2.0, 3.6], "range": [1.5, 1.3, 1.1], "range_without_RPBE": [0.9, 0.8, 0.7]}}, "backward": {"rev-vdW-DF2_zero_point_change_to_the_top_eV": -0.22, "rev-vdW-DF2_prefactor_over_the_top_at_300_°C_per_s": "1.2e+13", "log10_rate_constant_per_s": {"rev-vdW-DF2": [0.7, 2.9, 4.5], "r²SCAN+rVV10": [0.9, 3.1, 4.6], "optB88-vdW": [0.2, 2.5, 4.2], "RPBE": [-0.5, 1.9, 3.6], "range": [1.4, 1.2, 1.0], "range_without_RPBE": [0.7, 0.6, 0.4]}}}, "in_rev-vdW-DF2": {"apart": {"Mo(N(CH3)2)3(NH)*": "Mo to 4 Mo; N to 1 Mo (×3)", "Mo(HN(CH3)2)(N(CH3)2)2N*": "Mo to 4 Mo; N to 1 Mo (×3)"}, "along_the_path": {"before": {"eV_against_the_top_on_the_structures_mesh": -0.99, "parting_N29–H30_Å": 1.03, "forming_N6–H30_Å": 2.84, "bonded": "Mo to 4 Mo and 1 N; N to 1 Mo (×2); N to 2 Mo"}, "top": {"eV_against_the_top_on_the_structures_mesh": 0.0, "parting_N29–H30_Å": 1.2, "forming_N6–H30_Å": 1.43, "bonded": "Mo to 4 Mo and 1 N; N to 1 Mo (×2); N to 2 Mo"}, "after": {"eV_against_the_top_on_the_structures_mesh": -0.81, "parting_N29–H30_Å": 2.8, "forming_N6–H30_Å": 1.03, "bonded": "Mo to 4 Mo and 1 N; N to 1 Mo (×2); N to 2 Mo"}}, "at_the_top": {"bonds_to_the_slab_Å": {"Mo1–N(s)": [2.02], "Mo1–Mo(s)": [2.58, 2.61, 3.0, 3.02], "N15–Mo(s)": [2.18], "N24–Mo(s)": [2.16], "N29–Mo(s)": [2.09, 2.12]}, "own_bonds_Å": {"Mo1–N6": 2.27, "C2–N6": 1.46, "N6–C7": 1.46, "Mo1–N15": 2.2, "C11–N15": 1.47, "N15–C16": 1.47, "Mo1–N24": 2.22, "C20–N24": 1.47, "N24–C25": 1.47, "Mo1–N29": 2.05, "N29–H30": 1.2}, "bader_charge_e": -0.97, "bader_charges_e": {"Mo1": 1.35, "C2": 0.34, "N6": -1.07, "C7": 0.34, "C11": 0.3, "N15": -1.06, "C16": 0.3, "C20": 0.31, "N24": -1.07, "C25": 0.31, "N29": -1.28}, "work_function_eV": {"clean": 4.16, "with_it": 3.62}, "d_band_centre_of_the_bonded_atoms_when_clean_eV": -0.31, "largest_move_of_a_slab_atom_Å": 0.43, "wavenumbers_cm-1": "1157i 48 69 82 89 94 132 149 161 177 184 200 207 223 242 245 258 262 278 281 297 305 322 336 354 372 378 455 463 484 504 526 527 644 902 906 922 990 996 1036 1046 1051 1056 1088 1094 1109 1113 1116 1136 1177 1181 1199 1313 1352 1361 1374 1382 1387 1396 1399 1411 1412 1415 1420 1427 1435 1439 1444 1449 1459 1460 1640 2687 2691 2846 2855 2873 2879 2893 2898 2907 2908 2928 2931 2944 2970 2991 3008 3026 3028", "structure_Å": "Mo1 0.00 0.00 1.58; C2 -1.91 0.07 4.22; H3 -2.63 -0.31 3.48; H4 -1.57 -0.78 4.84; H5 -2.46 0.76 4.89; N6 -0.81 0.77 3.56; C7 -0.04 1.53 4.53; H8 0.56 2.30 4.03; H9 0.65 0.89 5.12; H10 -0.70 2.04 5.25; C11 -1.52 -2.63 2.53; H12 -2.34 -1.98 2.20; H13 -1.53 -2.71 3.63; H14 -1.71 -3.67 2.15; N15 -0.23 -2.15 2.02; C16 0.79 -3.01 2.63; H17 1.75 -2.91 2.09; H18 0.48 -4.07 2.57; H19 0.96 -2.76 3.69; C20 2.55 1.62 2.56; H21 3.55 1.90 2.14; H22 2.66 1.63 3.66; H23 1.83 2.39 2.25; N24 2.15 0.29 2.07; C25 3.08 -0.66 2.68; H26 3.06 -1.63 2.15; H27 4.12 -0.28 2.63; H28 2.84 -0.84 3.75; N29 -1.38 1.49 1.29; H30 -1.39 1.53 2.50; Mo(s) -0.21 -1.94 -0.15; Mo(s) -0.33 2.34 -0.30; N(s) -0.21 0.18 -0.42; Mo(s) -2.41 0.35 -0.18; Mo(s) 1.96 0.25 -0.09"}}, "run_times": ["a search for a fragment's poses with the learned potential PET-MAD (192 atoms): 2,422 s on 16 vCPUs (Intel Xeon).", "a search for a step's saddles with the learned potential PET-MAD (192 atoms): 4,653 s on 16 vCPUs (Intel Xeon).", "rev-vdW-DF2 search for a saddle and its ends in our DFT code, with the learned potential PET-MAD choosing the steps (192 atoms): 11,889 s on 16 vCPUs (Intel Xeon).", "rev-vdW-DF2 relaxation of a slab in our DFT code (162 atoms): 446 s on 16 vCPUs (Intel Xeon).", "rev-vdW-DF2 single point on a slab in our DFT code, with a search for lower electronic states, 3 runs (162 to 192 atoms): 199 to 921 s each on 16 vCPUs (AMD EPYC, Intel Xeon).", "r²SCAN+rVV10 single point on a slab in our DFT code, with a search for lower electronic states, 2 runs (162 to 192 atoms): 514 to 519 s each on 16 vCPUs (AMD EPYC, Intel Xeon).", "optB88-vdW single point on a slab in our DFT code, with a search for lower electronic states, 2 runs (162 to 192 atoms): 121 to 619 s each on 16 vCPUs (AMD EPYC, Intel Xeon).", "RPBE single point on a slab in our DFT code, with a search for lower electronic states, 2 runs (162 to 192 atoms): 101 to 486 s each on 16 vCPUs (Intel Xeon).", "searches for saddles and their ends with a learned potential, and not DFT (192 atoms): 32 s on one shared H100.", "rev-vdW-DF2 force constants of an adsorbate by finite differences in our DFT code, 5 runs (192 atoms): 2,598 to 6,814 s each on 16 vCPUs (AMD EPYC, Intel Xeon)."]}